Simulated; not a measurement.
{"formula": "TiCu2Zn", "space_group": "Fm-3m", "property": "optical response and colour of a metal", "method": {"name": "r²SCAN", "program": "dft", "known_error": "In our tests on 21 metals, its reflectance near 633 nm missed the measured one by 4 percentage points in the median, but by 19 to 28 in copper, TiN and AuAl₂, and in an earlier test by 38 in VN."}, "notes": ["The spectrum is that of independent particles, without local fields or spin–orbit coupling. The free electrons' damping isn't calculated, but taken as 0.1 eV. The transitions between bands are smeared by 0.1 eV, and their lifetimes, which would smooth peaks and dips, are left out.", "A reflectance is a flat surface's at normal incidence, and the colour is that of its mirror reflection in daylight. They and ε are means over polarisations. The film is free-standing and has that mean ε, and the sunlight is AM1.5G. The sphere is far smaller than the wavelength, and a value for a range is a mean over photon energy. The dip is the lowest clear local minimum from 390 to 750 nm, and its place is only rough.", "r²SCAN puts the filled d bands of Cu too high, so any transitions from them begin too low, in a true metal by some tenths of an eV.", "The lowest plasmon is taken as the first energy at which ε₁ rises through zero with an ε₂ under 2, or under 5 if that zero is sharp. The strongest peak of energy loss can lie far higher. Over 8 eV ε₁ often grazes zero, so the plasmon can be many eV wide, and another zero could have counted. Its energy hasn't been tested against measurement."], "values": {"unscreened_plasma_energy_of_free_electrons_eV": 4.28, "lowest_plasmon_eV": 14.67, "interband_onset_eV": null, "reflectance_percent": {"450 nm": 36, "550 nm": 44, "633 nm": 44, "650 nm": 45}, "permittivity_at_633_nm": {"ε1": 1.4, "ε2": 12}, "dip_in_reflectance": {"wavelength_nm": 460, "reflectance_percent": 36}, "interband_ε2": {"0.5 eV": 21, "0.75 eV": 31, "1 eV": 36, "1.25 eV": 27, "1.5 eV": 21, "2 eV": 12, "3 eV": 11, "5 eV": 11}, "colour_CIELAB": {"L*": 71, "a*": -2, "b*": 7, "C*": 8}, "sunlight_absorbed_by_an_opaque_piece_percent": 48, "daylight_through_a_10_nm_film_percent": 35, "absorption_of_a_small_sphere_in_water_um2_per_um3": {"400 to 700 nm": 17, "700 to 1350 nm": 6.6}, "mean_interband_ε2_from_800_to_2500_nm": 28}, "structure": {"cell": {"a": 5.933}, "sites": [["Ti", "4a", 0, 0, 0], ["Cu", "8c", 0.25, 0.25, 0.25], ["Zn", "4b", 0.5, 0.5, 0.5]], "relaxed_in": "r²SCAN", "starting_structure": "a calculated one from the Materials Project"}, "ground_state": {"method": "r²SCAN", "program": "dft", "energy_above_hull_meV_per_atom": 0, "magnetic_order": "none"}, "notes_on_the_results": {"notes": ["The mean ε₁ first rises through zero at 0.70 eV, but with an ε₂ of 32 that is too damped to count as a plasmon. The lowest zero that is sharp, or has little loss, is the plasmon at 14.67 eV.", "Up to 8 eV, the mean ε₂ of the transitions between bands has local peaks of 37 at 0.9 eV and 17 at 4.4 eV. It is already over 1 at 0.3 eV, the lowest energy that is looked at, so no onset is given. A clear window, in which it stays under 1 just above the plasmon, is looked for only where the plasmon lies under 5 eV.", "Between 0.5 and 5 eV, a small sphere of it in water absorbs with its most prominent peak at 2.48 eV, where its cross-section for each volume is 20 μm² per μm³ and ε is 2.3 + 10i. By 5 eV that cross-section has risen further, to 46. The sphere's plasmon needs ε₁ near −3.5 and a small ε₂."]}, "run_times": {"this_property": ["r²SCAN single point with independent-particle optics (4 atoms, 11×11×11 k-mesh, 23 empty bands, k·p interpolation between the k-points): 2.3 min on 4 vCPUs (AMD EPYC)."]}}